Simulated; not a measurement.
{"formula": "Ba2LaFe3O9", "space_group": "P-3m1", "property": "surface energy and band edges", "of": {"face": "(0 0 0 1)", "terminations": ["Fe, with Ba at 1.04 Å beneath it as cut", "Ba, with 3 O at 0.12 Å, Fe at 1.16 Å and LaO3 at 2.25 Å beneath it as cut"]}, "method": {"name": "r²SCAN on a slab", "program": "dft"}, "notes": ["The cut breaks 22.5 Ba–O (2.85 Å) and 11.2 Fe–O (2.07 Å) bonds per nm², for the two new faces together.", "The slab's two sides differ, so its energy and stress are their means, and any pair of numbers is in the order of the terminations.", "The slab is bare and stoichiometric. A learned potential (PET-OMat) chose its cut.", "The remaining notes are on the crystal's structure and ground state.", "r²SCAN can choose the wrong magnetic order, or give one to a crystal that really has none."], "caution": "Some of these results are doubtful; see the notes after them.", "structure": {"cell": {"a": 5.555, "c": 6.801}, "sites": [["Ba", "2d", "1/3", "2/3", 0.3362], ["La", "1a", 0, 0, 0], ["Fe", "1b", 0, 0, 0.5], ["Fe", "2d", "1/3", "2/3", 0.8316], ["O", "3e", 0.5, 0, 0], ["O", "6i", 0.1647, 0.8353, 0.6808]], "relaxed_in": "r²SCAN", "starting_structure": "a calculated one from the Materials Project", "slab": {"atoms": 60, "thickness_A": 27.2, "surface_cell": {"a": 5.55, "b": 5.55, "gamma": 120.0}}}, "values": {"mean_surface_energy_J_per_m2": null, "ionisation_energy_eV": null, "electron_affinity_eV": null}, "ground_state": {"method": "r²SCAN", "program": "dft", "energy_above_hull_meV_per_atom": 22, "magnetic_order": "antiferromagnetic"}, "notes_on_the_results": {"notes": ["As cut, the slab seems to have an electric field inside, from a polar cut or from charge that passes between its sides, and it wasn't relaxed. Another termination of this face needn't have one. Such a field tilts a slab's levels, and makes its energy depend on its thickness. So its figures are unreliable, and none is given as a value.", "In r²SCAN+U (U = 2.5 eV on Fe) the crystal has a gap of 0.16 eV. Here it's relaxed and cut without the U, which our slabs keep only for closed shells, or for magnets with a clear gap. The slab's d or f electrons may still have settled in other orbitals than the crystal's, which isn't checked directly.", "The remaining notes are on the crystal's structure and ground state.", "In its magnetic order, a distortion shifts atoms by up to 0.06 Å, which is averaged out in the structure that is given.", "Without a U, the gap in r²SCAN of a compound with moments on an open d shell can be several times too narrow."], "on_the_method": {"known_error": "None applies, since it gives no value."}}, "run_times": {"this_property": ["The learned potential PET-OMat, first guess at the structure, which DFT may not use (30 atoms): 14 s on 4 vCPUs (Intel Xeon).", "The learned potential PET-OMat, screening and relaxations of candidate slabs, 5 runs: from 2.5 min (at most 96 atoms, 1 face) to 10 min (at most 200 atoms, 7 faces) on 16 vCPUs (AMD EPYC), summing to 26 min.", "r²SCAN single point, 30 runs (spin-polarised): from 20 s (30 atoms, 108 k-points) to 30 min (120 atoms, 60 k-points, cell with vacuum) on 16 vCPUs, summing to 3.0 h.", "r²SCAN single point, 16 runs (spin-polarised, cell with vacuum): from 8.2 min (150 atoms, 40 k-points) to 33 min (180 atoms, 30 k-points) on 32 vCPUs, summing to 4.6 h.", "r²SCAN relaxation in a fixed cell, 11 runs (spin-polarised, cell with vacuum): from 4.0 min (90 atoms, 8 k-points, 8 steps) to 15 min (90 atoms, 21 k-points, 10 steps) on 16 vCPUs (AMD EPYC), summing to 93 min.", "r²SCAN relaxation in a fixed cell, 7 runs (spin-polarised, cell with vacuum): from 7.3 min (120 atoms, 14 k-points, 6 steps) to 32 min (180 atoms, 14 k-points, 9 steps) on 32 vCPUs, summing to 2.1 h.", "HSE06 single point with band energies (30 atoms, 36 k-points, bands at 2 k-points, spin-polarised): 2.5 min on 16 vCPUs (AMD EPYC).", "PBEsol+U single point (30 atoms, 9 k-points, spin-polarised): 13 s on 4 vCPUs (Intel Xeon).", "HSE06 single point, 4 runs (spin-polarised): from 49 s (30 atoms, 36 k-points) to 35 min (90 atoms, 8 k-points, cell with vacuum) on 16 vCPUs (AMD EPYC), summing to 82 min.", "HSE06 single point, 3 runs (90 atoms, 8 k-points, spin-polarised, cell with vacuum): 17 to 27 min each on 32 vCPUs (Intel Xeon), summing to 68 min.", "r²SCAN single point with band energies (30 atoms, 36 k-points, bands at 1 k-point, spin-polarised): 24 s on 4 vCPUs (AMD EPYC).", "r²SCAN single point with band energies (150 atoms, 40 k-points, bands at 18 k-points, spin-polarised, cell with vacuum): 9.4 min on 32 vCPUs (AMD EPYC).", "r²SCAN single point with band energies (30 atoms, 81 k-points, bands at 1 k-point, spin-polarised): 16 s on 16 vCPUs (AMD EPYC).", "Together these used 359 vCPU-hours.", "These runs were for 9 cuts of its faces together."]}}